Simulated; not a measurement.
{"formula": "Ni4Pt", "space_group": "I4/m", "property": "magnetocrystalline anisotropy and orbital moments", "method": {"name": "r²SCAN with spin–orbit coupling, in the projected form, by second variation, summed by tetrahedra, without the spins' canting", "program": "dft", "known_error": "On 20 ferromagnetic metals in our tests, given their measured structures and orders, it had the measured easy direction for 16 and the anisotropy constant within a factor of two for 10, but another order can reverse its sign. r²SCAN has no unique form for spins that can tilt. On 60 random magnets with small cells, in the DFT code but with smearing, older PAW data and coarser k-meshes, the spin–orbit part in its multicollinear form, which we trust less, differed from the projected form's by a median of 21%, and had the other sign for 6."}, "notes": ["With so heavy an element, second variation can be a third off a self-consistent result.", "The anisotropy is for 0 K, and includes the dipolar energy. We haven't tested the orbital moments against measurements.", "The remaining notes are on the crystal's structure and ground state.", "r²SCAN can give a metal moments that are too large, or that the real one lacks, and can choose the wrong order."], "structure": {"cell": {"a": 5.677, "c": 3.602}, "sites": [["Ni", "8h", 0.1949, 0.404, 0], ["Pt", "2a", 0, 0, 0]], "relaxed_in": "r²SCAN", "starting_structure": "a calculated one from the Alexandria database"}, "values": {"anisotropy_constant_MJ_per_m3": -4.38, "anisotropy_energy_meV_per_magnetic_atom": -0.4, "easy_plane_at_right_angles_to": "c", "direction_is_clear_of_the_k_point_error": true, "field_that_turns_it_out_of_the_plane_T": 16, "spin_magnetisation_T": 0.71, "orbital_moments_μB": {"spins along c": {"Ni": 0.04, "Pt": 0.119}, "spins along a": {"Ni": 0.037, "Pt": 0.118}}}, "ground_state": {"method": "r²SCAN", "program": "dft", "energy_above_hull_meV_per_atom": 5, "magnetic_order": "ferromagnetic"}, "notes_on_the_results": {"notes": ["Spin–orbit coupling is added to the collinear state by second variation. In r²SCAN the spin moments within atomic spheres are Ni 0.86, Pt 0.39 μB. The magnetic atoms are taken to be those of Ni.", "The spins lie in the plane at right angles to c. Along c they cost 0.396 meV per magnetic atom more, so K = −4.38 MJ/m³, to within about 0.15 from the k-points and how they are summed.", "In meV per magnetic atom, the energy along a less that along c is made of −0.371 from spin–orbit coupling in second variation with smearing, −0.025 from removing the smearing and +0.000 from the dipolar fields between the atoms (without a sample's shape). Half the change in each element's spin–orbit energy is Ni +0.130, Pt −0.520. That splits what two elements cause together equally between them, and would add up to the first part if second order were exact.", "Orbital moments are means over a site's atoms, projected on orthogonalised (Löwdin) atomic orbitals, in second variation, and positive where parallel to the atom's spin.", "As a magnet it has no easy axis, and so no magnetic hardness.", "The dipolar part is summed over the spin density of the run without spin–orbit coupling. It leaves out each atom's field on itself, taking an atom to be all the points that lie nearest to it.", "In its projected form, r²SCAN sees the spin density only along the direction that is being tested, so a tilt of the spins away from that direction has no exchange field. Symmetry lets the spins cant when they lie along some of these directions. The projected form leaves out the energy of that canting, which can exceed the whole anisotropy, and reverse its sign.", "The finest k-mesh has 8,000 points. The directions' energies are summed on it by tetrahedra, which have no smearing but converge more slowly with the k-mesh. The density, the spin and orbital moments and the elements' shares have a Gaussian smearing of 0.1 eV. The PAW data and the cutoff, of 627 eV, are the defaults of the DFT code."]}, "run_times": {"this_property": ["r²SCAN single point (5 atoms, 10×10×10 k-mesh, spin-polarised): 36 s on 4 vCPUs (Intel Xeon).", "NumPy and SciPy, dipolar sum over the spin density: 3 s on 4 vCPUs (Intel Xeon).", "r²SCAN single point with force-theorem magnetic anisotropy, continued from the converged state (5 atoms, 10×10×10 k-mesh, 20×20×20 k-mesh for the non-self-consistent bands, spin-polarised): 6.0 min on 4 vCPUs (Intel Xeon).", "Together these used 26 vCPU-minutes."]}}